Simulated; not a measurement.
{"formula": "UO2(H3PO2)(H2PO2)2", "space_group": "P2_12_12_1", "property": "band gap", "method": {"name": "HSE06, without phonons or spin–orbit coupling, but for the values that name the coupling", "program": "dft", "known_error": ""}, "notes": ["The change that spin–orbit coupling makes to the gap is from HSE06 made self-consistent with it.", "HSE06's band edges weren't searched for again with the coupling, so its gap with that may really be narrower."], "caution": "The crystal's structure or ground state is in some doubt; see the notes after the results.", "structure": {"cell": {"a": 7.157, "b": 7.18, "c": 17.612}, "sites": [["U", "4a", 0.1936, 0.0243, 0.3772], ["H", "4a", -0.0001, 0.574, 0.3982], ["H", "4a", 0.0887, 0.9332, 0.5582], ["H", "4a", 0.1027, 0.6791, 0.7019], ["H", "4a", 0.2155, 0.2763, 0.5631], ["H", "4a", 0.2266, 0.4936, 0.2818], ["H", "4a", 0.2238, 0.8062, 0.1844], ["H", "4a", 0.2341, 0.5439, 0.4814], ["P", "4a", 0.0532, 0.616, 0.4729], ["P", "4a", 0.1394, 0.1933, 0.6279], ["P", "4a", 0.2143, 0.3539, 0.2261], ["O", "4a", 0.0327, 0.7931, 0.845], ["O", "4a", 0.0649, 0.8287, 0.4789], ["O", "4a", 0.0761, 0.0227, 0.9713], ["O", "4a", 0.1132, 0.9819, 0.6108], ["O", "4a", 0.1072, 0.4331, 0.1587], ["O", "4a", 0.1011, 0.2189, 0.4281], ["O", "4a", 0.1338, 0.1778, 0.2614], ["O", "4a", 0.22, 0.1762, 0.8294]], "relaxed_in": "r²SCAN", "starting_structure": "a calculated one from the Materials Project"}, "values": {"band_gap_eV": 4.48, "gap_type": "direct", "valence_top_at": "Γ", "conduction_bottom_at": "Γ", "least_direct_gap_eV": 4.48, "band_gap_with_spin_orbit_eV": 4.21, "least_direct_gap_with_spin_orbit_eV": 4.21}, "ground_state": {"method": "r²SCAN", "program": "dft", "energy_above_hull_meV_per_atom": 109, "band_gap_eV": 2.69, "band_gap_with_spin_orbit_eV": 2.38, "magnetic_order": "none"}, "notes_on_the_results": {"notes": ["A uranyl group also absorbs light from about 2.5 eV (Skrodzki et al., 2018, Sci. Rep. 8, 11629), by an excitation within the group, which a band gap leaves out.", "The remaining notes are on the crystal's structure and ground state.", "The ground state's band edges weren't searched for again with spin–orbit coupling, so its gap with that may be too wide."]}, "run_times": {"this_property": ["HSE06 single point with band energies, 2 runs (76 atoms): 2.5 min (9 k-points, bands at 1 k-point) and 12 min (12 k-points, bands at 7 k-points) on 32 vCPUs.", "HSE06+SOC single point with band energies (76 atoms, 9 k-points, bands at 1 k-point): 72 min on 8 vCPUs (Intel Xeon).", "Together these used 17 vCPU-hours."]}}